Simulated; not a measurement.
{"formula": "Gd2CCl", "space_group": "R-3m", "property": "magnetic ground state among collinear orders", "method": {"name": "r²SCAN", "program": "dft", "known_error": "On compounds whose moments are Gd's in our tests, it told rightly whether a magnet has a net moment or is an antiferromagnet in 74 of 88, and gave a net moment to 14 of the 68 antiferromagnets. Its competing phases and elements may have used one too. Put on one zero, their energies agreed within 0.13 meV per atom in nine of ten, but about one magnetic run in fifty ended in another state."}, "notes": ["The moments are spins alone, and a site's is that within a sphere whose radius is about 0.4 of its atom's shortest bond.", "r²SCAN can choose the wrong magnetic order in a metal."], "caution": "Some of these results are doubtful; see the notes after them.", "values": {"magnetic_order": "ferromagnetic", "kind_of_order_is_decided_in_this_method": false, "net_moment_μB_per_formula_unit": 14.63, "magnetisation_T": 2.1, "site_moments_μB": {"Gd": 7.02, "C": -0.2}, "spin_polarisation_at_fermi_level_percent": -15, "list_of_orders": [{"order": "parallel spins", "energy_meV_per_magnetic_atom": 0}, {"order": "spins opposed in none of the Gd–Gd pairs at 3.35 Å, all at 4.77 Å and all at 6.03 Å", "energy_meV_per_magnetic_atom": 0.9}, {"order": "spins opposed in 1/6 of the Gd–Gd pairs at 3.35 Å, 1/6 at 4.77 Å and half at 6.03 Å", "energy_meV_per_magnetic_atom": 3.3}, {"order": "spins opposed in 1/3 of the Gd–Gd pairs at 3.35 Å, 1/3 at 4.77 Å and 2/3 at 6.03 Å", "energy_meV_per_magnetic_atom": 15.2}]}, "structure": {"cell": {"a": 3.698, "c": 20.541}, "sites": [["Gd", "6c", 0, 0, 0.2705], ["C", "3a", 0, 0, 0], ["Cl", "3b", 0, 0, 0.5]], "relaxed_in": "r²SCAN", "starting_structure": "a calculated one from the Materials Project"}, "measured": ["The measured magnetic order is antiferromagnetic, at 2 K, by magnetometry, on a polycrystal (Lee et al., Nature Communications, 2020).", "A real order can be non-collinear, or repeat over a longer distance than any of the few arrangements that are calculated."], "ground_state": {"method": "r²SCAN", "program": "dft", "energy_above_hull_meV_per_atom": 0}, "notes_on_the_results": {"notes": ["By their coarse meshes of k-points, the list's energies can be several meV off.", "The polarisation is averaged over about 0.1 eV, and is negative since it favours the minority spin.", "The magnetic order is undecided, since the lowest states are too close to rank with confidence. One of them has opposed spins and no net moment, and the values are for another. The pairs that Cl bridges at over 140° are Gd–Cl–Gd at 6.03 Å (180°).", "This is the lowest state found from ten collinear starts. The list's distances and energies, per Gd, are from rougher runs with fewer k-points, on the structure relaxed from parallel spins. With the full k-points, and relaxed only where that promised a gain, the best other state lies 1.6 meV per Gd higher. The list leaves out further states, from +19.8 up."]}}